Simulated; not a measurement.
{"formula": "Pd2Ag3Au6", "space_group": "C2/m", "property": "Mössbauer parameters", "of": {"nucleus": "197Au"}, "method": {"name": "r²SCAN", "program": "dft", "known_error": "Those of linear gold(I) were 11 to 38% too small, and those of square-planar gold(III) up to 1.9 mm/s off, most of all where the measured one is near zero."}, "notes": ["Spin–orbit coupling is left out, which can move the gradients at and beside Au. In our tests it moved some heavy elements' by next to nothing, and Bi's in Bi₂Se₃ by over half."], "caution": "Some of these results are doubtful; see the notes after them.", "values": {"sites": {"Au1": {"isomer_shift_mm_per_s": null, "quadrupole_splitting_mm_per_s": 0.47, "Vzz_1e21_V_per_m2": 4.36, "asymmetry": 0.41, "Vzz_axis": "at 88° to its shortest bond (to Pd)"}, "Au2": {"isomer_shift_mm_per_s": null, "quadrupole_splitting_mm_per_s": 0.34, "Vzz_1e21_V_per_m2": 3.07, "asymmetry": 0.57, "Vzz_axis": "at 42° to its shortest bond (to Ag)"}, "Au3": {"isomer_shift_mm_per_s": null, "quadrupole_splitting_mm_per_s": 0.69, "Vzz_1e21_V_per_m2": 6.11, "asymmetry": 0.62, "Vzz_axis": "at 72° to its shortest bond (to Pd)"}}}, "structure": {"cell": {"a": 9.58, "b": 2.886, "c": 13.466, "beta": 89.95}, "sites": [["Pd", "4i", 0.1814, 0, 0.2715], ["Ag", "2a", 0, 0, 0], ["Ag", "4i", 0.0935, 0, 0.6356], ["Au", "4i", 0.2713, 0, 0.9069], ["Au", "4i", 0.3637, 0, 0.5498], ["Au", "4i", 0.4569, 0, 0.1852]], "relaxed_in": "r²SCAN", "starting_structure": "a calculated one from the Alexandria database"}, "ground_state": {"method": "r²SCAN", "program": "dft", "energy_above_hull_meV_per_atom": 9, "magnetic_order": "none"}, "notes_on_the_results": {"notes": ["The parameters are for atoms at rest. Velocities are for the γ ray of 77.3 keV. The splitting has the sign of eQVzz, for the ground level's tabulated quadrupole moment Q of +547 mb (Stone, IAEA, INDC(NDS)-0833, 2021). A site's number counts its element's sites in the structure's order.", "At Au1 the isomer shift comes out as 0.00 mm/s.", "At Au1, a coarser mesh of k-points changes the quadrupole splitting by 0.03 mm/s.", "At Au2 the isomer shift comes out as +0.37 mm/s.", "At Au2, a coarser mesh of k-points changes the quadrupole splitting by 0.04 mm/s.", "At Au3 the isomer shift comes out as +0.24 mm/s.", "At Au3, a coarser mesh of k-points changes the quadrupole splitting by 0.04 mm/s.", "By Löwdin's projections in the DFT code, Au1's d orbitals hold 9.77 electrons, and dxy + dx²−y² − (dxz + dyz)/2 − dz² is −0.01, with z along the axis of Vzz; Au2's d orbitals hold 9.78 electrons, and dxy + dx²−y² − (dxz + dyz)/2 − dz² is −0.01, with z along the axis of Vzz; Au3's d orbitals hold 9.78 electrons, and dxy + dx²−y² − (dxz + dyz)/2 − dz² is −0.01, with z along the axis of Vzz. These counts move charge from anions to cations, so they compare only between sites with like neighbours, and to about 0.03 electron. A positive imbalance makes Vzz more positive, but uneven p orbitals, which aren't counted, often outweigh it.", "The isomer shift is against a source in Pt, from the density at the nucleus by a straight line that is fitted to the measured shifts of 12 sites. It misses those by nearly a fifth of their range, so the shift isn't given as a value."]}, "run_times": {"this_property": ["r²SCAN single point with electric field gradients (11 atoms, 1,152 k-points): 1.9 min on 16 vCPUs (Intel Xeon).", "r²SCAN single point with electric field gradients on a coarser k-mesh as a check (11 atoms, 576 k-points): 2.1 min on 4 vCPUs (Intel Xeon).", "r²SCAN single point (11 atoms, 576 k-points): 59 s on 16 vCPUs (Intel Xeon).", "Together these used 54 vCPU-minutes."]}}